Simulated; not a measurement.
{"formula": "YMg4Ag5", "space_group": "P4/mmm", "property": "plasma frequency and Fermi velocity", "method": {"name": "r²SCAN", "program": "The DFT code and BoltzTraP2 26.3.1", "known_error": "In our tests on 28 metals, its plasma frequencies missed the measured ones by 13% in the median and were mostly too high, most of all in the magnets Fe and FeSn, at 1.7 and 2.6 times the measured."}, "notes": ["BoltzTraP2 interpolated the bands from 275 irreducible k-points. The sums over the Fermi surface are at 300 K, without spin–orbit coupling. The plasma frequency is Drude's, unscreened. All electrons are taken to have one mean free path λ, which isn't calculated. Correlations that make electrons heavier are left out."], "structure": {"cell": {"a": 3.363, "c": 16.986}, "sites": [["Y", "1a", 0, 0, 0], ["Mg", "2g", 0, 0, 0.2131], ["Mg", "2g", 0, 0, 0.4051], ["Ag", "1d", 0.5, 0.5, 0.5], ["Ag", "2h", 0.5, 0.5, 0.1194], ["Ag", "2h", 0.5, 0.5, 0.3101]], "relaxed_in": "r²SCAN", "starting_structure": "a calculated one from the Alexandria database"}, "values": {"plasma_frequency_eV": 6.31, "rms_fermi_velocity_1e5_m_per_s": 8.93, "resistivity_times_mean_free_path_1e-16_ohm_m2": 11.7, "lowest_plasma_frequency_eV": 5.75, "highest_plasma_frequency_eV": 6.57, "resistivity_times_mean_free_path_along_best_axis_1e-16_ohm_m2": 10.5, "resistivity_times_mean_free_path_along_worst_axis_1e-16_ohm_m2": 14.8}, "ground_state": {"method": "r²SCAN", "program": "dft", "energy_above_hull_meV_per_atom": 25, "magnetic_order": "none"}, "notes_on_the_results": {"notes": ["The plasma frequency is 6.57 eV in the ab plane and 5.75 along c, with a root mean square of 6.31. On their own k-mesh, these sums have 0.37 states per eV and atom at the Fermi level.", "The resistivity times λ is 10.5 × 10⁻¹⁶ Ω m² in the ab plane and 14.8 along c, with a harmonic mean of 11.7."]}, "run_times": {"this_property": ["r²SCAN single point with band energies (10 atoms, 256 k-points, bands at 56 k-points): 18 s on 4 vCPUs (AMD EPYC).", "r²SCAN single point with band energies, 4 runs (10 atoms, 256 k-points): from 10 s (bands at 275 k-points) to 14 s (bands at 320 k-points) on 16 vCPUs (AMD EPYC), summing to 46 s.", "BoltzTraP2, band interpolation and Boltzmann transport, 3 runs (10 atoms): from 13 s (6 bands, 275 irreducible k-points) to 16 s (6 bands, 128 irreducible k-points) on 4 vCPUs (AMD EPYC), summing to 45 s.", "Together these used 16 vCPU-minutes."]}}